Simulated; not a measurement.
{"formula": "YbVO4", "space_group": "I4_1/amd", "property": "a calculation that gave no result", "of": "the electronic and static permittivities, Born charges and optical vibrations at Γ", "method": {"name": "the dielectric response, starting from the crystal as relaxed in r²SCAN+D4", "program": "our DFT code", "in_general": "Perturbation theory gives the electronic permittivity and, except in most magnets, the Born charges. Where it can't take the ground state's functional, another stands in. Harmonic vibrations give the ions' part. Against measurements, r²SCAN's electronic permittivity was typically 5% off (HSE06's 2%), at worst 31% high or 66% low, and the top frequency 3%. Across 120 crystals, r²SCAN's static permittivity was typically 4% off below 20, and 21% above. Our DFT code gives the electrons' response and force constants. A repeat uses VASP. Our own scripts take slopes where runs give only forces or Berry phases, impose symmetry and sum rules, find the modes, and apply Gonze and Lee's formulas."}, "notes": ["Its times may leave out other runs that it had begun."], "structure": {"origin_choice": 2, "cell": {"a": 7.023, "c": 6.226}, "sites": [["Yb", "4a", 0, 0.75, 0.125], ["V", "4b", 0, 0.25, 0.375], ["O", "16h", 0, 0.0631, 0.2005]], "relaxed_in": "r²SCAN+D4", "starting_structure": "a calculated one from the Materials Project"}, "notes_on_the_results": {"notes": ["The electrons settled in another state."]}, "run_times": {"this_calculation": ["Our DFT code, r²SCAN+D4 single point with Berry-phase polarisation, 2 runs (12 atoms, 7×7×7 k-mesh, spin-polarised): 48 to 86 s each on 16 vCPUs (AMD EPYC)."]}}